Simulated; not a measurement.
{"formula": "AgSn2(PO4)3", "space_group": "R-3c", "property": "Seebeck coefficient against doping and temperature", "of": {"carriers": "holes"}, "method": {"name": "Boltzmann equation at a constant relaxation time, on r²SCAN's bands with spin–orbit coupling", "program": "The DFT code and BoltzTraP2 26.3.1", "known_error": "In our only tests with gaps over 1 eV in r²SCAN, on three oxides and TiCoSb, whose gaps reach 2.2 eV, it fell short of all 14 measured coefficients, typically by a third."}, "notes": ["BoltzTraP2 interpolated the bands from 40 k-points that symmetry leaves distinct, and misses further points near the edges by about 1 meV.", "Each mass is that of one parabolic band with as many holes and the same conductivity or Seebeck coefficient.", "The values without an axis are for grains of all orientations side by side.", "While one sign of carrier conducts, the coefficient depends on how the relaxation time changes with energy, and not on its length. The second set of values has scattering in proportion to the density of states, which in doped crystals missed measurements by more, nearly always falling short, and sometimes had the wrong sign.", "The highest power factor is sought among the dopings of 10¹⁷ to 10²¹ per cm³ that give the coefficient the carriers' own sign, and leave the Fermi level within 0.5 eV of the gap.", "Doping only moves the Fermi level in the static crystal's bands, which is crude at 10²¹ per cm³. Phonon drag and polarons are left out, and whether the crystal can be so doped or so heated isn't calculated.", "The remaining notes are on the crystal's structure and ground state.", "r²SCAN puts Cu's and Ag's filled d levels too high, so such a compound's gap is typically 0.8 to 1.5 eV too narrow, and can close."], "caution": "Some of these results are doubtful; see the notes after them.", "structure": {"cell": {"a": 8.658, "c": 22.618}, "sites": [["Ag", "6b", 0, 0, 0], ["Sn", "12c", 0, 0, 0.147], ["P", "18e", 0.2915, 0, 0.25], ["O", "36f", 0.0232, 0.1899, 0.9114], ["O", "36f", 0.0275, 0.2089, 0.1942]], "relaxed_in": "r²SCAN", "starting_structure": "a calculated one from the Materials Cloud three-dimensional crystals database, as copied in the data set Massive Atomic Diversity"}, "values": {"net_doping_per_cm3": [1e+18, 1e+19, 1e+20, 1e+21], "seebeck_coefficient_microvolt_per_K": {"300 K": [703, 505, 308, 121], "600 K": [770, 571, 373, 175], "900 K": [796, 597, 398, 198]}, "seebeck_coefficient_with_scattering_by_density_of_states_microvolt_per_K": {"300 K": [630, 432, 237, 65], "600 K": [727, 529, 331, 138], "900 K": [768, 570, 372, 173]}, "seebeck_coefficient_by_axis_microvolt_per_K": {"a": {"300 K": [700, 502, 305, 116], "600 K": [767, 569, 370, 172], "900 K": [794, 596, 397, 196]}, "c": {"300 K": [706, 508, 311, 126], "600 K": [772, 574, 376, 177], "900 K": [797, 598, 400, 199]}}, "conductivity_over_relaxation_time_1e18_per_ohm_m_s": {"300 K": [0.0032, 0.032, 0.31, 2.3], "600 K": [0.0015, 0.015, 0.15, 1.3], "900 K": [0.00097, 0.0097, 0.095, 0.85]}, "conductivity_over_relaxation_time_by_axis_1e18_per_ohm_m_s": {"a": {"300 K": [0.0024, 0.024, 0.23, 1.7], "600 K": [0.0011, 0.011, 0.11, 0.93], "900 K": [0.0007, 0.007, 0.069, 0.61]}, "c": {"300 K": [0.0048, 0.048, 0.46, 3.6], "600 K": [0.0024, 0.024, 0.23, 2.0], "900 K": [0.0015, 0.015, 0.15, 1.3]}}, "fermi_level_below_the_valence_band_top_eV": {"300 K": [-0.16, -0.1, -0.03, 0.04], "600 K": [-0.38, -0.26, -0.14, -0.01], "900 K": [-0.62, -0.44, -0.26, -0.07]}, "conductivity_mass_in_electron_masses": {"300 K": [8.8, 8.9, 9.1, 12], "600 K": [18, 18, 19, 22], "900 K": [29, 29, 30, 33]}, "seebeck_mass_in_electron_masses": {"300 K": [5.1, 5.1, 5.1, 4.6], "600 K": [4.2, 4.2, 4.2, 3.8], "900 K": [3.5, 3.5, 3.4, 3.1]}, "highest_power_factor_over_relaxation_time_1e10_W_per_m_K2_s": {"300 K": 4.2, "600 K": 4.0, "900 K": 3.3}, "doping_at_that_power_factor_per_cm3": {"300 K": 4e+20, "600 K": 8e+20, "900 K": 1e+21}, "seebeck_coefficient_at_that_power_factor_microvolt_per_K": {"300 K": 185, "600 K": 198, "900 K": 201}, "gap_of_these_bands_eV": 2.97}, "ground_state": {"method": "r²SCAN", "program": "dft", "energy_above_hull_meV_per_atom": 0, "magnetic_order": "none"}, "notes_on_the_results": {"notes": ["The holes are so heavy that they may hop rather than move in bands, which the calculation assumes.", "The bands have a gap of 2.97 eV, against a gap of 3.06 eV without spin–orbit coupling.", "Within 0.3 eV of their top, the valence bands have maxima at Γ (one valley), at Γ (one valley, 0.09 eV lower), at Γ (one valley, 0.14 eV lower) and at the zone-boundary point k = (0.5, 0, 0.5) (3 valleys, 0.21 eV lower). Here k is in the reciprocal axes of the conventional cell. Valleys with a barrier of under 15 meV between them count as one."]}, "run_times": {"this_property": ["r²SCAN+SOC single point with band energies, 3 runs (36 atoms, 25 k-points): from 26 s (bands at 12 k-points) to 64 s (bands at 36 k-points) on 16 vCPUs, summing to 2.0 min.", "BoltzTraP2, band interpolation and Boltzmann transport (36 atoms, 14 bands, 40 irreducible k-points): 6 s on 4 vCPUs (AMD EPYC).", "BoltzTraP2, band interpolation and search for valleys (36 atoms, 14 bands, 40 irreducible k-points): 3 s on 4 vCPUs (AMD EPYC).", "Together these used 32 vCPU-minutes."]}}